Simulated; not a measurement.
{"formula": "NaUO2(BO3)", "space_group": "Pbcm", "property": "dielectric response", "method": {"name": "r²SCAN perturbation theory, at 0 K", "program": "dft", "known_error": "In our tests against measurements, in r²SCAN, electronic permittivities under 5, in transition metals' compounds, were typically 10% off (4 crystals), but no tested crystal had Pa or a heavier actinide."}, "notes": ["The indices and the reflectance, at normal incidence, hold well below the gap and above the vibrations, and the polarisability is by Clausius and Mossotti's relation. A single permittivity is a mean over directions, and the single index and the reflectance follow from the mean electronic permittivity. The principal indices are listed lowest first, and the birefringence is their spread.", "Tensors have x along a and y in the plane of a and b, and a Born tensor is that of the atom at its site's listed position, with a row for each direction of the field. An element's sites are numbered in the structure's order.", "The listed frequencies are harmonic, at Γ and transverse, with each degenerate set given once. Stability away from Γ wasn't calculated.", "The values leave out spin–orbit coupling.", "The remaining notes are on the crystal's structure and ground state.", "Where empty 5f levels set the gap, that in r²SCAN can be far narrower than a hybrid functional's, and we haven't tested it against measurement.", "With spin–orbit coupling a gap in r²SCAN is usually too narrow, so it needn't be nearer the real one than the gap without."], "caution": "Some of these results are doubtful; see the notes after them.", "values": {"static_permittivity": null, "electronic_permittivity": 3.39, "ionic_permittivity": null, "refractive_index": 1.84, "principal_refractive_indices": [1.68, 1.88, 1.955], "birefringence": 0.275, "reflectance_below_the_gap": 0.088, "electronic_polarisability_Å3_per_formula_unit": 11.3, "static_permittivity_tensor": null, "electronic_permittivity_tensor": [[2.82, 0, 0], [0, 3.53, 0], [0, 0, 3.82]], "born_charges_e": [{"site": "Na", "mean": 1.25, "tensor": [[1.46, 0, 0], [0, 1.2, -0.1], [0, 0.02, 1.08]]}, {"site": "U", "mean": 5.4, "tensor": [[4.24, 0.39, 0], [0, 5.48, 0], [0, 0, 6.49]]}, {"site": "B", "mean": 2.62, "tensor": [[1.24, 0.53, 0], [1.3, 3.48, 0], [0, 0, 3.14]]}, {"site": "O1", "mean": -1.45, "tensor": [[-1.98, -1.05, 0], [-1.01, -1.59, 0], [0, 0, -0.79]]}, {"site": "O2", "mean": -2.04, "tensor": [[-1.51, 0.22, 0], [0.19, -3.4, 0], [0, 0, -1.19]]}, {"site": "O3", "mean": -1.39, "tensor": [[-1.69, 0.74, 0], [0.99, -1.63, 0], [0, 0, -0.85]]}, {"site": "O4", "mean": -2.2, "tensor": [[-0.88, 0.5, -0.01], [0.83, -1.77, -0.24], [0.03, -0.16, -3.94]]}], "infrared_active_frequencies_cm-1": [21, 59, 67, 104, 110, 161, 169, 181, 195, 221, 229, 239, 239, 246, 250, 271, 273, 287, 301, 312, 354, 387, 555, 621, 625, 672, 681, 769, 776, 831, 873, 968, 976, 1158, 1298, 1313], "permittivity_that_each_adds": null, "other_optical_frequencies_cm-1": [18, 57, 86, 88, 91, 92, 93, 100, 106, 115, 126, 129, 136, 144, 162, 170, 177, 182, 205, 208, 239, 240, 241, 242, 242, 253, 254, 260, 262, 274, 289, 296, 300, 303, 309, 311, 312, 370, 400, 573, 583, 599, 603, 609, 673, 690, 767, 786, 831, 847, 971, 974, 1166, 1186, 1194, 1296, 1406], "highest_polar_longitudinal_frequency_cm-1": 1408}, "structure": {"cell": {"a": 5.819, "b": 10.651, "c": 6.869}, "sites": [["Na", "4c", 0.1064, 0.25, 0], ["U", "4d", 0.4, 0.5662, 0.25], ["B", "4d", 0.2964, 0.8513, 0.25], ["O", "4d", 0.16, 0.4576, 0.25], ["O", "4d", 0.1773, 0.741, 0.25], ["O", "4d", 0.3525, 0.1724, 0.25], ["O", "8e", 0.3666, 0.5887, 0.5826]], "relaxed_in": "r²SCAN", "starting_structure": "a measured one from the Crystallography Open Database"}, "ground_state": {"method": "r²SCAN", "program": "dft", "energy_above_hull_meV_per_atom": 0, "magnetic_order": "none"}, "notes_on_the_results": {"notes": ["The static permittivity is too unsure to count as a result. A polar vibration, at 21 cm⁻¹, is too near zero to tell whether the crystal would distort, since for such a vibration a real frequency under 27 cm⁻¹ can't be told from an imaginary one. As calculated, the static permittivity would be 5.54 along a, 15.6 along b and 18.6 along c, with a mean of 13.3. The polar vibrations' mean frequency, weighted by what each adds and taken over inverse squares, is only roughly 49 cm⁻¹.", "The lowest optical vibration's kinetic energy is 93% Na, and the highest one's 72% B and 28% O.", "The structure's symmetry forbids piezoelectricity."]}, "run_times": {"this_property": ["r²SCAN DFPT Γ-point phonons, permittivity and Born charges with their ground state (32 atoms, 36 k-points, 144-point k-mesh for the field's response in a reduced basis): 19 min on 16 vCPUs (Intel Xeon)."]}}